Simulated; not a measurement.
{"formula": "Nb2NiRh", "space_group": "P4/mmm", "property": "optical response and colour of a metal", "method": {"name": "r²SCAN", "program": "dft", "known_error": "In our tests on 21 metals, its reflectance near 633 nm missed the measured one by 4 percentage points in the median, but by 19 to 28 in copper, TiN and AuAl₂, and in an earlier test by 38 in VN."}, "notes": ["The spectrum is that of independent particles, without local fields or spin–orbit coupling. The free electrons' damping isn't calculated, but taken as 0.1 eV. The transitions between bands are smeared by 0.1 eV, and their lifetimes, which would smooth peaks and dips, are left out.", "A reflectance is a flat surface's at normal incidence, and the colour is that of its mirror reflection in daylight. They and ε are means over polarisations. The film is free-standing and has that mean ε, and the sunlight is AM1.5G. The sphere is far smaller than the wavelength, and a value for a range is a mean over photon energy.", "The lowest plasmon is taken as the first energy at which ε₁ rises through zero with an ε₂ under 2, or under 5 if that zero is sharp. The strongest peak of energy loss can lie far higher. Over 8 eV ε₁ often grazes zero, so the plasmon can be many eV wide, and another zero could have counted. Its energy hasn't been tested against measurement."], "values": {"unscreened_plasma_energy_of_free_electrons_eV": 6.54, "least_unscreened_plasma_energy_over_polarisations_eV": 6.46, "polarisation_of_plasmon_and_onset": "none, as they are those of the mean ε", "lowest_plasmon_eV": 13.47, "interband_onset_eV": null, "reflectance_percent": {"450 nm": 57, "550 nm": 65, "633 nm": 68, "650 nm": 68}, "permittivity_at_633_nm": {"ε1": -13, "ε2": 33}, "interband_ε2": {"0.5 eV": 65, "0.75 eV": 40, "1 eV": 41, "1.25 eV": 41, "1.5 eV": 42, "2 eV": 31, "3 eV": 19, "5 eV": 13}, "plasmonic_quality_−ε1/ε2_at_633_nm": 0.39, "colour_CIELAB": {"L*": 84, "a*": 2, "b*": 7, "C*": 7}, "sunlight_absorbed_by_an_opaque_piece_percent": 32, "daylight_through_a_10_nm_film_percent": 17, "width_of_hyperbolic_range_eV": 0.0, "absorption_of_a_small_sphere_in_water_um2_per_um3": {"400 to 700 nm": 12, "700 to 1350 nm": 3.6}, "mean_interband_ε2_from_800_to_2500_nm": 43}, "structure": {"cell": {"a": 3.917, "c": 3.869}, "sites": [["Nb", "2e", 0, 0.5, 0.5], ["Ni", "1a", 0, 0, 0], ["Rh", "1c", 0.5, 0.5, 0]], "relaxed_in": "r²SCAN", "starting_structure": "a calculated one from the Alexandria database"}, "ground_state": {"method": "r²SCAN", "program": "dft", "energy_above_hull_meV_per_atom": 55, "magnetic_order": "none"}, "notes_on_the_results": {"notes": ["The free electrons' plasma energy is 6.54 eV (6.5 across c and 6.7 along c). With the transitions between bands, the lowest plasmon lies at 13.47 eV, where the mean ε₁ rises through zero and ε₂, with the free electrons' part, is 1.6.", "The mean ε₂ of the transitions between bands is already over 1 at 0.3 eV, the lowest energy that is looked at, so no onset is given. A clear window, in which it stays under 1 just above the plasmon, is looked for only where the plasmon lies under 5 eV.", "At 633 nm, depending on the polarisation, it reflects 72% across c and 62% along c, a contrast of 9 points by the unrounded values.", "The absorption of a small sphere of it in water has no strong, clear peak between 0.5 and 5 eV, but rises to 40 μm² per μm³ by 5 eV. The sphere's plasmon needs ε₁ near −3.5 and a small ε₂.", "From 2.47 eV to 3.33 eV, ε₁ is negative for one polarisation and positive for another, and that is the widest of several such stretches. But to count as hyperbolic it has to be larger in size than ε₂ in both, and no such range is 0.05 eV wide. Within that stretch it comes nearest at 3.04 eV, where ε is −4.8 + 20i across c and 2.0 + 18i along c."]}, "run_times": {"this_property": ["r²SCAN single point with independent-particle optics (4 atoms, 972 k-points, 71 bands, k·p interpolation between the k-points): 68 s on 4 vCPUs (Intel Xeon)."]}}